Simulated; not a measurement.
{"formula": "La4Cu3MoO12", "space_group": "P2_1/m", "property": "relaxed structure and formation energy", "method": {"name": "r²SCAN", "program": "dft", "known_error": "On oxides and halides in our tests, it missed measured formation enthalpies by 0.07 eV per atom and volumes by 1% on average. Its competing phases and elements may have used any of our builds. Put on one zero, their energies agreed within 0.13 meV per atom in nine of ten, but about one magnetic run in fifty ended in another state."}, "notes": ["A learned potential took the relaxation's first steps, and DFT finished it. No distortion of lower symmetry was looked for, except any that an order of spins or orbitals brings, so the crystal may be unstable against one.", "The hull is built from a list of measured and predicted phases of these elements, in the same method. Most of those were relaxed by a learned potential and then loosely by DFT, which in a few left the potential's cell as it was.", "In our tests the cohesive energies of 22 transition metals missed by 0.4 eV per atom on average, and a compound carries its elements' errors in proportion.", "A label such as La1 counts that element's sites, in the structure's order.", "The formation energy is relative to double hcp La, fcc Cu, bcc Mo and O₂ molecules.", "r²SCAN can choose the wrong magnetic order, or give one to a crystal that really has none."], "caution": "Some of these results are doubtful; see the notes after them.", "values": {"formation_energy_eV_per_atom": -2.57, "energy_above_hull_meV_per_atom": 21, "cohesive_energy_eV_per_atom": 5.93, "band_gap_eV": 0.94, "gap_is_direct": true, "least_direct_gap_eV": 0.94, "density_g_per_cm3": 5.75, "volume_Å3_per_atom": 14.93, "magnetic_order": "antiferromagnetic", "kind_of_order_is_decided_in_this_method": false, "net_moment_μB_per_formula_unit": 0.0, "dimensions_of_bonding": 3, "is_polar": false, "nearest_neighbours_Å": {"Cu–O": 1.82, "Mo–O": 1.82, "La–O": 2.4}, "neighbours": {"La1 and La2": "8 O at 2.40 to 2.78 Å [LaO₈ cube]", "Cu1": "4 O (2 at 1.82, 1 at 1.95 and 1 at 2.60 Å) [CuO₄, with angles of 87, 100, 119 and 160°; 1 more O at 2.77 Å]", "Cu2 and Cu3": "3 O at 1.82 to 1.97 Å [CuO₃, flat, with angles of 100 and 159°]", "Mo": "5 O (3 at 1.82 and 2 at 1.90 Å) [MoO₅ trigonal bipyramid]", "O1": "1 Mo at 1.82 Å, 1 Cu at 2.60 Å and 2 La at 2.78 Å", "O2 and O3": "1 Mo at 1.82 Å and 2 La at 2.74 to 2.77 Å", "O4": "3 Cu (1 at 1.95 and 2 at 1.97 Å) and 2 La at 2.76 Å", "O5, O6 and O7": "1 Cu at 1.82 to 1.84 Å and 3 La at 2.40 to 2.50 Å", "O8": "1 Mo at 1.90 Å and 3 La (1 at 2.48, 1 at 2.50 and 1 at 2.51 Å)"}, "shortest_distances_of_other_pairs_Å": {"La–Cu": 3.35, "Cu–Cu": 3.37, "La–Mo": 3.57, "La–La": 3.89, "Cu–Mo": 3.89}, "lowest_mixture_of_other_formulas": [{"formula": "La2MoO6", "space_group": "I4_1/acd", "share_of_atoms": 0.45, "formation_energy_eV_per_atom": -3.18, "structure_is_from": "the Materials Project"}, {"formula": "La2CuO4", "space_group": "I4/mmm", "share_of_atoms": 0.35, "formation_energy_eV_per_atom": -2.874, "structure_is_from": "the Materials Project"}, {"formula": "CuO", "space_group": "C2/c", "share_of_atoms": 0.2, "formation_energy_eV_per_atom": -0.771, "structure_is_from": "the Materials Project"}], "energy_above_that_mixture_meV_per_atom": 21}, "measured": ["Measured on La4Cu3MoO12 (Pm): volume 14.90 Å³/atom (153 K, diffraction)."], "structure": {"cell": {"a": 6.903, "b": 10.875, "c": 7.953, "beta": 90.03}, "sites": [["La", "4f", 0.2384, -0.0007, 0.1303], ["La", "4f", 0.2498, 0.0033, 0.6202], ["Cu", "2e", 0.4598, 0.25, 0.3668], ["Cu", "2e", 0.8905, 0.25, 0.1622], ["Cu", "2e", 0.8894, 0.25, 0.5863], ["Mo", "2e", 0.4185, 0.25, 0.8786], ["O", "2e", 0.2869, 0.25, 0.0766], ["O", "2e", 0.2868, 0.25, 0.6808], ["O", "2e", 0.6826, 0.25, 0.8762], ["O", "2e", 0.7423, 0.25, 0.3741], ["O", "4f", 0.0825, 0.5839, 0.8716], ["O", "4f", 0.0845, 0.5851, 0.3786], ["O", "4f", 0.4155, 0.0847, 0.3729], ["O", "4f", 0.4182, 0.0752, 0.8778]], "relaxed_in": "r²SCAN", "before_relaxation": {"source": "a calculated one from the Materials Project", "space_group": "P2_1/m", "cell": {"a": 6.94, "b": 10.947, "c": 7.992, "beta": 90.08}, "sites": [["La", "4f", 0.2376, 0.0016, 0.1301], ["La", "4f", 0.2488, 0.0021, 0.6205], ["Cu", "2e", 0.4559, 0.25, 0.3733], ["Cu", "2e", 0.8844, 0.25, 0.1567], ["Cu", "2e", 0.8902, 0.25, 0.5908], ["Mo", "2e", 0.4208, 0.25, 0.8776], ["O", "2e", 0.2846, 0.25, 0.0762], ["O", "2e", 0.2899, 0.25, 0.6759], ["O", "2e", 0.6882, 0.25, 0.8803], ["O", "2e", 0.7374, 0.25, 0.375], ["O", "4f", 0.084, 0.5824, 0.8718], ["O", "4f", 0.085, 0.5834, 0.3775], ["O", "4f", 0.4157, 0.0844, 0.3745], ["O", "4f", 0.4198, 0.0736, 0.8765]]}}, "notes_on_the_results": {"notes": ["Through its 8 O, La1 shares edges with 6 La, 1 Cu and 2 Mo, and corners with 2 La and 3 Cu. Through its 8 O, La2 shares edges with 6 La, 3 Cu and 1 Mo, and corners with 2 La and 2 Cu. Through its 4 O, Cu1 shares edges with 4 La, and corners with 2 La, 2 Cu (Cu–O–Cu 120 to 123°) and 1 Mo. Through their 3 O, Cu2 and Cu3 each share edges with 2 La, and corners with 4 La and 2 Cu (Cu–O–Cu 118 to 123°). Through its 5 O, Mo shares edges with 6 La, and a corner with 1 Cu.", "Learned potentials relaxed some other structures of this formula and put them higher, and DFT didn't calculate them. The nearest is in space group Im-3m, and is estimated to lie about 155 meV per atom higher.", "The relaxed crystal is itself among the listed phases, one from the Materials Project, and the Materials Project or the COD lists a sample in its space group.", "The magnetic order is undecided, since the lowest states are too close to rank with confidence.", "A non-collinear magnetic order, of which none was calculated, is likely to be lower.", "The band gap is direct, at the zone-boundary point k = (0.5, 0.5, 0). The conduction bands are as low at the zone-boundary point k = (0.5, 0, 0), to within 0.01 eV. Here k is in the reciprocal axes of the conventional cell.", "Without a U, the gap in r²SCAN of a compound with moments on an open d shell can be several times too narrow."]}, "run_times": {"relaxation_and_ground_state": ["The learned potential PET-MAD, first guess at the structure, which DFT may not use (40 atoms): 13 s on 4 vCPUs (Intel Xeon).", "r²SCAN single point, 53 runs: from 11 s (40 atoms, 36 k-points, light settings) to 1.8 min (80 atoms, 36 k-points, spin-polarised) on 16 vCPUs, summing to 39 min.", "r²SCAN relaxation, 4 runs (spin-polarised): from 41 s (40 atoms, 36 k-points, 5 steps) to 71 s (80 atoms, 12 k-points, 5 steps) on 16 vCPUs (AMD EPYC), summing to 3.8 min.", "r²SCAN single point with band energies, 3 runs (40 atoms, 72 k-points, spin-polarised): from 61 s (bands at 10 k-points) to 3.5 min (bands at 100 k-points) on 16 vCPUs (AMD EPYC), summing to 6.2 min.", "Together these used 13 vCPU-hours."]}}